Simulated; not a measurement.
{"formula": "C26H10F2N4Se2", "space_group": "P-1", "property": "Bader charges", "method": {"name": "r²SCAN+rVV10, with Bader's analysis of the density", "program": "our DFT code", "known_error": "In our tests on over 100 crystals, our DFT code's and VASP's mean charges of an element differed by 0.01 e in the median, and by about 0.3 e at most, in perchlorates, where our DFT code's match a calculation with all the electrons."}, "notes": ["Sites are numbered by element in the order of the structure's list, and are given only where an element's atoms differ by 0.05 e or more.", "A Bader charge is not an oxidation state: in a salt it's usually smaller, and in an alloy it also counts how the atoms share the space.", "Our own script averages the atoms' charges, and gives any maximum of the density on a bond between two like atoms of a non-metal or metalloid to those atoms."], "caution": "The crystal's structure or ground state is in some doubt; see the notes after the results.", "structure": {"cell": {"a": 6.942, "b": 7.843, "c": 9.097, "alpha": 80.69, "beta": 89.21, "gamma": 87.6}, "sites": [["C", "2i", 0.0055, 0.4489, 0.3576], ["C", "2i", 0.0477, 0.6619, 0.5203], ["C", "2i", 0.0574, 0.6196, 0.3726], ["C", "2i", 0.1159, 0.737, 0.25], ["C", "2i", 0.1312, 0.6901, 0.1062], ["C", "2i", 0.1661, 0.9092, 0.2549], ["C", "2i", 0.2982, 0.0326, 0.7414], ["C", "2i", 0.3061, 0.0993, 0.8749], ["C", "2i", 0.3496, 0.1312, 0.608], ["C", "2i", 0.364, 0.2659, 0.8778], ["C", "2i", 0.4127, 0.2991, 0.6076], ["C", "2i", 0.4173, 0.3654, 0.744], ["C", "2i", 0.4736, 0.4207, 0.4846], ["H", "2i", 0.0065, 0.4076, 0.2494], ["H", "2i", 0.2486, 0.9033, 0.7442], ["H", "2i", 0.2651, 0.0203, 0.9783], ["H", "2i", 0.3405, 0.0816, 0.5037], ["H", "2i", 0.3647, 0.3166, 0.9817], ["N", "2i", 0.1479, 0.6564, 0.9871], ["N", "2i", 0.2089, 0.0516, 0.248], ["Se", "2i", 0.5, 0.4053, 0.281], ["F", "2i", 0.0966, 0.8207, 0.5357]], "relaxed_in": "r²SCAN+rVV10", "starting_structure": "a measured one from the Crystallography Open Database"}, "values": {"mean_charges_e": {"C": 0.17, "H": 0.1, "N": -1.23, "Se": 0.45, "F": -0.68}, "charges_of_unlike_sites_e": {"C1": 0.07, "C2": 0.54, "C3": 0.07, "C4": 0.21, "C5": 0.95, "C6": 0.97, "C7": -0.02, "C8": -0.03, "C9": -0.03, "C10": 0.0, "C11": 0.02, "C12": -0.29, "C13": -0.26, "H1": 0.16, "H2": 0.09, "H3": 0.07, "H4": 0.09, "H5": 0.08}, "mean_basin_volumes_Å3": {"C": 9.7, "H": 6.2, "N": 22.5, "Se": 27.7, "F": 14.0}}, "ground_state": {"method": "r²SCAN+rVV10", "program": "our DFT code", "energy_above_hull_meV_per_atom": 394, "magnetic_order": "none"}, "notes_on_the_results": {"notes": ["The remaining notes are on the crystal's structure and ground state.", "Its volume ends 7% smaller than in the measured structure from which it began. The calculation leaves out thermal and zero-point expansion.", "In r²SCAN+rVV10, a gap as narrow as this crystal's is often half the real one, or less."]}, "run_times": {"this_property": ["Our DFT code, r²SCAN+rVV10 single point with Bader charges (44 atoms, 90 k-points): 45 s on 16 vCPUs (AMD EPYC)."]}}